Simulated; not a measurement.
{"formula": "Sc12MgNi6", "space_group": "Im-3", "property": "Bader charges", "method": {"name": "r²SCAN, with Bader's analysis of the density", "program": "our DFT code", "known_error": "In our tests on over 100 crystals, our DFT code's and VASP's mean charges of an element differed by 0.01 e in the median, and by about 0.3 e at most, in perchlorates, where our DFT code's match a calculation with all the electrons."}, "notes": ["A Bader charge is not an oxidation state: in a salt it's usually smaller, and in an alloy it also counts how the atoms share the space.", "Our own script averages the atoms' charges, and gives any maximum of the density on a bond between two like atoms of a non-metal or metalloid to those atoms.", "Electrons between the atoms, as in an electride, count as an atom's unless the density has a maximum there."], "caution": "The crystal's structure or ground state is in some doubt; see the notes after the results.", "structure": {"cell": {"a": 9.065}, "sites": [["Sc", "24g", 0, 0.1887, 0.3004], ["Mg", "2a", 0, 0, 0], ["Ni", "12e", 0.1287, 0, 0.5]], "relaxed_in": "r²SCAN", "starting_structure": "a calculated one from the Alexandria database"}, "values": {"mean_charges_e": {"Sc": 1.17, "Mg": -1.7, "Ni": -1.94}, "mean_basin_volumes_Å3": {"Sc": 15.2, "Mg": 34.7, "Ni": 24.9}, "electrons_outside_the_atoms_per_formula_unit": 0.67}, "ground_state": {"method": "r²SCAN", "program": "our DFT code", "energy_above_hull_meV_per_atom": 50, "magnetic_order": "ferromagnetic", "kind_of_order_is_decided_in_this_method": false}, "notes_on_the_results": {"notes": ["The density has maxima away from the nuclei, whose 0.67 electrons per formula unit belong to no atom.", "The remaining notes are on the crystal's structure and ground state.", "The magnetic order is undecided, since the lowest states are too close to rank with confidence. DFT often gives a metal weak moments that the real one lacks, so this one's may not be real."]}, "run_times": {"this_property": ["Our DFT code, r²SCAN single point with Bader charges (19 atoms, 256 k-points, spin-polarised): 69 s on 16 vCPUs (AMD EPYC)."]}}